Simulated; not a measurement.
{"formula": "Na3NdY2S6", "space_group": "C2/m", "property": "refractive index and optical absorption", "method": {"name": "r²SCAN by independent particles, moved to HSE06's gap, without excitons, local fields, phonons or spin–orbit coupling", "program": "our DFT code", "known_error": "We have no test with 4f electrons held in the core, and in our tests on 54 other crystals with direct gaps over 1.2 eV, it missed the refractive index measured below the gap by 3% on average."}, "notes": ["The 4f electrons of Nd are held in the core, so every transition from or to them is missing, and the real crystal can absorb light below these onsets.", "The onsets share the error of HSE06's gap. In our tests on six semiconductors with 4f electrons in the core, HSE06's gap was narrower than the measured one, mostly an edge of absorption, by 0.35 eV on average and by up to 0.6.", "Coordinates of k are in the reciprocal axes of the conventional cell.", "The remaining notes are on the crystal's structure and ground state.", "Nd is calculated as trivalent, with its 4f electrons held in the core, so their moment and levels are left out. Its PAW file is pslibrary's, regenerated with an added f projector that was set by agreement with VASP.", "The gap in r²SCAN is usually too narrow, but the 4f levels that are left out, above all Pr's and Tb's, can really lie inside a wide gap, and make the real one narrower still."], "structure": {"cell": {"a": 6.973, "b": 12.079, "c": 7.027, "beta": 109.33}, "sites": [["Na", "2a", 0, 0, 0], ["Na", "4g", 0, 0.3336, 0], ["Nd", "2d", 0, 0.5, 0.5], ["Y", "4h", 0, 0.1668, 0.5], ["S", "4i", 0.2352, 0, 0.7313], ["S", "8j", 0.2478, 0.3291, 0.7303]], "relaxed_in": "r²SCAN", "starting_structure": "a calculated one from the Alexandria database"}, "values": {"refractive_index_at_long_wavelengths": 2.21, "electronic_permittivity": 4.89, "refractive_index_at_589_nm": 2.32, "refractive_index_at_589_nm_by_polarisation": {"perpendicular to the ab plane": 2.23, "along a": 2.36, "along b": 2.36}, "birefringence_at_long_wavelengths": 0.112, "birefringence_at_589_nm": 0.137, "abbe_number": 15, "onset_of_direct_absorption_at_1_per_μm_eV": 3.92, "onset_above_band_gap_eV": 0.72, "onset_of_direct_absorption_at_10_per_μm_eV": 4.0, "direct_absorption_at_589_nm_per_μm": 0, "efficiency_of_an_ideal_solar_cell_0.5_μm_thick_by_direct_absorption_percent": 0.2}, "ground_state": {"method": "r²SCAN", "program": "our DFT code", "energy_above_hull_meV_per_atom": 4, "magnetic_order_without_4f_moments": "none"}, "notes_on_the_results": {"notes": ["Every transition is moved up by 0.58 eV, which makes the least direct gap 3.53 eV, as in HSE06. The band gap in HSE06 is 3.20 eV, and without phonons nothing is absorbed between the two.", "The transition across r²SCAN's least direct gap, at the zone-boundary point k = (0.5, 0.5, −0.5), is weak: its Kane energy 2|p|²/m is 0.02 eV, as a mean over polarisations. The first transition at that point whose mean Kane energy is 1 eV or more lies 0.44 eV higher.", "Direct absorption that is under 1 per μm, but can still matter in a thick piece, begins at the least direct gap of 3.53 eV.", "The polarisations' onsets lie close together: their spread, from where one reaches 1 per μm to where all do, is 0.03 eV.", "Up to 11 eV, the mean ε₂, smoothed by 0.1 eV, has peaks of 8.4 at 4.5 eV and 9.5 at 7.0 eV.", "Sunlight (AM1.5G) offers 1.1 mA/cm² above the band gap of 3.20 eV, of which a film 500 nm thick on a mirror, with no reflection at its front, absorbs 0.1 by direct transitions. With only the radiative loss of a perfect absorber with that gap, a film's efficiency would be 0.2%. With so indirect a gap a real film also absorbs with a phonon's help, as silicon does, and could be far more efficient."]}, "run_times": {"this_property": ["Our DFT code, HSE06 single point with band energies (12 atoms, 36 k-points, bands at 3 k-points): 3.3 min on 16 vCPUs (Intel Xeon).", "Our DFT code, r²SCAN single point with independent-particle optics (12 atoms, 4×4×4 k-mesh, 115 bands, k·p interpolation between the k-points): 2.1 min on 4 vCPUs (Intel Xeon).", "Our DFT code, r²SCAN single point with independent-particle optics (12 atoms, 4×4×4 k-mesh, 1 k-point for the optics, 39 empty bands): 31 s on 4 vCPUs (Intel Xeon).", "Together these used 63 vCPU-minutes."]}}